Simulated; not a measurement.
{"formula": "PtIn10Se10", "space_group": "Pbam", "property": "Bader charges", "method": {"name": "r²SCAN+rVV10, with Bader's analysis of the density", "program": "our DFT code", "known_error": "In our tests on over 100 crystals, our DFT code's and VASP's mean charges of an element differed by 0.01 e in the median, and by about 0.3 e at most, in perchlorates, where our DFT code's match a calculation with all the electrons."}, "notes": ["Sites are numbered by element in the order of the structure's list, and are given only where an element's atoms differ by 0.05 e or more.", "A Bader charge is not an oxidation state: in a salt it's usually smaller, and in an alloy it also counts how the atoms share the space.", "Our own script averages the atoms' charges, and gives any maximum of the density on a bond between two like atoms of a non-metal or metalloid to those atoms.", "Electrons between the atoms, as in an electride, count as an atom's unless the density has a maximum there.", "The values leave out spin–orbit coupling."], "caution": "The crystal's structure or ground state is in some doubt; see the notes after the results.", "values": {"mean_charges_e": {"Pt": -1.25, "In": 0.96, "Se": -0.83}, "charges_of_unlike_sites_e": {"In1": 0.89, "In2": 0.92, "In3": 1.12, "In4": 0.93, "Se1": -0.82, "Se2": -0.86, "Se3": -0.88, "Se4": -0.81}, "mean_basin_volumes_Å3": {"Pt": 27.3, "In": 21.6, "Se": 31.4}}, "structure": {"cell": {"a": 11.867, "b": 12.379, "c": 7.599}, "sites": [["Pt", "2a", 0, 0, 0], ["In", "4f", 0, 0.5, 0.271], ["In", "4g", 0.162, 0.1468, 0], ["In", "4h", 0.1447, 0.2218, 0.5], ["In", "8i", 0.119, 0.9078, 0.2467], ["Se", "4g", 0.1119, 0.6146, 0], ["Se", "4h", 0.074, 0.7653, 0.5], ["Se", "4h", 0.2226, 0.0321, 0.5], ["Se", "8i", 0.1691, 0.3268, 0.2144]], "relaxed_in": "r²SCAN+rVV10", "starting_structure": "a calculated one from the Open Quantum Materials Database"}, "ground_state": {"method": "r²SCAN+rVV10", "program": "our DFT code", "energy_above_hull_meV_per_atom": 33, "magnetic_order": "none"}, "notes_on_the_results": {"notes": ["The remaining notes are on the crystal's structure and ground state.", "The ground state's bands, in r²SCAN+rVV10, touch or overlap only slightly, and that functional can close a real gap.", "Spin–orbit coupling takes the ground state's density of states at the Fermi level from 0.03 to 0.00 per eV per atom."]}, "run_times": {"this_property": ["Our DFT code, r²SCAN+rVV10 single point with Bader charges (42 atoms, 90 k-points): 96 s on 16 vCPUs (Intel Xeon)."]}}